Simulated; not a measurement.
{"formula": "BaMn2P2", "space_group": "I4/mmm", "property": "the elastic constants, and the bulk, shear and Young's moduli", "method": {"name": "small strains, starting from the crystal as relaxed in AM05", "program": "VASP 6.6.1", "run_in": "AM05", "as_run": ["VASP strained the relaxed crystal, in AM05."], "in_general": "The cell is strained slightly along each independent direction, its atoms are relaxed, and the elastic constants are read from the stresses, in the ground state's own method and magnetic order. The moduli are Hill's means for a dense polycrystal at 0 K. They say how a perfect crystal gives at first, and nothing of when it yields or breaks. Our DFT code, VASP or ABINIT gives the forces and stresses, and our own scripts fit the constants to them. Outside our DFT code they also relax the atoms, and they correct VASP's stress for its cutoff."}, "notes": ["VASP strained the relaxed crystal, in AM05."], "values": {"bulk_modulus_in_GPa": 92, "shear_modulus_in_GPa": 52, "Young's_modulus_in_GPa": 131}, "structure": {"cell": {"a": 3.753, "c": 12.581}, "sites": [["Ba", "2a", 0, 0, 0], ["Mn", "4d", 0, 0.5, 0.25], ["P", "4e", 0, 0, 0.3473]], "relaxed_in": "AM05", "starting_structure": "a measured one from the Crystallography Open Database"}, "notes_on_the_results": {"notes": ["Elastic constants in GPa (atoms relaxed under strains of about 2%, x along a and y in the plane of a and b): C₁₁ = 156, C₁₂ = 69.8, C₁₃ = 67.0, C₃₃ = 118, C₄₄ = 57.5, C₆₆ = 83.5.", "A polycrystal, by Hill's mean: bulk modulus 92.1 GPa, shear modulus 51.9 GPa, Young's modulus 131 GPa, Poisson's ratio 0.26."]}, "run_times": {"this_calculation": ["The learned potential PET-OMat, finite-difference Hessian to precondition DFT's relaxation, 5 runs (5 atoms): 9 to 10 s each on 4 vCPUs (AMD EPYC), summing to 49 s.", "VASP, AM05 relaxation in a fixed cell for the elastic constants, 5 runs (5 atoms, 18×18×18 k-mesh, spin-polarised): from 11 min (2 steps) to 1.9 h (4 steps) on 16 vCPUs, summing to 4.7 h.", "Together these used 76 vCPU-hours."]}}